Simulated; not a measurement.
{"formula": "Ga4Sb3As", "space_group": "I-42m", "property": "point defect", "of": {"defect": "C on Sb's site", "site": ["Sb", "4d", 0, 0.5, 0.25]}, "method": {"name": "HSE06 supercell at one k-point, with the atoms held where r²SCAN+rVV10 left them after a search in PBEsol, and corrected for its size", "program": "VASP 6.6.1, with our DFT code for the band gap and the permittivities, and pydefect 0.10.1 for the correction", "known_error": "Only two deep acceptors' levels were checked, which were 0.06 and 0.13 eV deeper than measured."}, "notes": ["Only the nearest neighbours are listed, so longer bonds may be left out.", "A shallow level's depth isn't the hybrid's own, since the model takes its mass and permittivity from the study in r²SCAN.", "The remaining notes are on the crystal's structure and ground state.", "Without spin–orbit coupling, a narrow gap in r²SCAN+rVV10 of a compound of Sb, Te, Hg or Tl can be too wide as well as too narrow.", "With spin–orbit coupling a gap in r²SCAN+rVV10 is usually too narrow, so it needn't be nearer the real one than the gap without."], "caution": "Some of these results are doubtful; see the notes after them.", "structure": {"cell": {"a": 5.991, "c": 11.97}, "sites": [["Ga", "8i", 0.2371, 0.2371, 0.3794], ["Sb", "2a", 0, 0, 0], ["Sb", "4d", 0, 0.5, 0.25], ["As", "2b", 0, 0, 0.5]], "relaxed_in": "r²SCAN+rVV10", "starting_structure": "a calculated one from the Open Quantum Materials Database"}, "values": {"host_band_gap_eV": 0.87, "stable_charges": [0, -1], "transition_levels": [{"charges": "0/-1", "above_valence_band_eV": 0.02, "below_conduction_band_eV": 0.85, "kind": "shallow acceptor"}]}, "ground_state": {"method": "r²SCAN+rVV10", "program": "our DFT code", "energy_above_hull_meV_per_atom": 15, "magnetic_order": "none"}, "notes_on_the_results": {"notes": ["Charges from +1 to −1 were calculated, in a supercell of 48 atoms whose images lie 11.2 Å apart. There, at one mean-value k-point, away from Γ, VASP relaxed seven defect structures with PBEsol, and then, with r²SCAN+rVV10, the best at each charge that the defect held. A relaxation stops, often at its first step in the second functional, once it is predicted to gain under 4 meV more in the first or 8 meV in the second, and that gain is counted. One that runs out of steps may have up to 50 meV left. The size correction (after Kumagai and Oba) uses a static permittivity of 14.6, from our DFT code's perturbation theory with r²SCAN. That functional gives this crystal a direct gap of only 0.52 eV, so the permittivity is a rough one, from a coarse k-mesh that avoids the points of high symmetry. Of two sites it is on the one that is lowest at a charge of −1, by 0.39 eV in PBEsol. Its other charges were started only there, and on another site its levels may differ.", "VASP then ran HSE06 on two of the defect's structures and on the perfect cell, with the atoms held. Those are the states that were stable in r²SCAN or might become so, and the hybrid hasn't tested any other charge. The valence-band top is the perfect cell's highest level, moved by r²SCAN's step from its k-point to the true top, and the gap of 0.9 eV is HSE06's by our DFT code. These values leave out spin–orbit coupling, which narrows the ground state's gap by 0.19 eV.", "As the Fermi level rises through the gap, the defect's charge goes from 0 to −1. (0/−1) is shallow: no deeper state of its hole was found, and a hydrogen-like model with a calculated band mass of 0.32 free-electron masses binds it by roughly 0.021 eV. No positive state was found to be stable in the gap.", "Counting from the valence-band top, the study from r²SCAN+rVV10's energies, in the same gap, has (0/−1) shallow, about 0.021 eV from the valence-band top by a hydrogen-like model.", "At a charge of −1, it has 4 Ga at 2.07 Å, where Sb had 4 Ga at 2.63 Å.", "In HSE06 some of the charge is in a band at a charge of 0, so that state is left out.", "These further numbers aren't settled. A state at a charge of 0 isn't counted, since some of the charge is in a band. If it is counted, then by HSE06's own states, at 0 and −1, (0/−1) lies 0.06 eV above the valence-band top. The energy of so spread a hole depends on the cell. At its one k-point, the perfect crystal's highest filled level lies 0.20 eV below the valence-band top, and the hole gains up to 0.10 eV by exchange with itself."]}, "run_times": {"this_property": ["Our DFT code, r²SCAN single point, 2 runs (8 atoms): 8 s (75 k-points) and 8 s (200 k-points) on 4 vCPUs (Intel Xeon 6975P-C).", "Our DFT code, r²SCAN single point with band energies, 3 runs (8 atoms): from 7 s (147 k-points, bands at 3 k-points) to 19 s (147 k-points, bands at 70 k-points) on 4 vCPUs, summing to 34 s.", "Our DFT code, HSE06 single point with band energies (8 atoms, 75 k-points, bands at 1 k-point): 43 s on 16 vCPUs (AMD EPYC).", "Our DFT code, r²SCAN DFPT permittivity and Born charges with their ground state (8 atoms, 75 k-points): 12 min on 4 vCPUs (AMD EPYC).", "Our DFT code, r²SCAN DFPT Γ-point phonons with their ground state (8 atoms, 75 k-points): 5.8 min on 16 vCPUs (AMD EPYC).", "pydefect, finite-size charge corrections, 7 runs: 2 to 3 s each on 4 vCPUs (AMD EPYC), summing to 15 s.", "Its runs, timed or not, include those on the perfect crystal, and the semilocal search for the defect's structures."]}}